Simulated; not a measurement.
{"material": "rutile TiO₂ with 1 Gd for Ti and 1 Ta for Ti in 8 formula units, in the lowest arrangement found, stress-free", "wanted": "its energy against competing phases", "series": ["rutile TiO₂ with 1 M for Ti and 1 Ta for Ti in 8 formula units, in the lowest arrangement found, stress-free: M changes", "rutile TiO₂ with 1 Gd for Ti in 8 formula units, made neutral, in the lowest arrangement found, stress-free: what makes it neutral changes", "rutile TiO₂ with 1 Gd for Ti and 1 M for Ti in 8 formula units, in the lowest arrangement found, stress-free: M changes", "rutile TiO₂ with n times 1 Gd for Ti and 1 Ta for Ti, in the lowest arrangement found, stress-free: the share changes"], "method": "Plane-wave PAW DFT in VASP 6.6.1 (a patched build, r10), at 0 K and without spin, in a neutral periodic cell, Ti₆GdTaO₁₆. It has a cutoff of 600 eV, mostly the GW potentials, a correction for Pulay stress, and 16 k-points, moved a quarter of a step off Γ. The 4f shell of Gd is held in the core. The learned potential PET-MAD relaxed all 4 distinct arrangements of the added and missing atoms. It then searched for distortions from 37 shaken starts, and PBEsol relaxed its lowest 3 minima and went on from the lowest. As the cell repeats, its added Gd and Ta atoms form endless rows of sites under 4.7 Å apart. Each functional relaxed the atoms and the lattice itself, and went on downhill wherever a vibration at Γ was unstable, alone or with a strain, whose stiffness was taken from the learned potential. So only distortions with this cell's period were tried. Each other phase has its own search and relaxations, in a cell and on a k-mesh of its own. The α-PbO₂-type cell had no test of its vibrations in DFT. HSE06's energies are for the r²SCAN+rVV10 structures, as PBEsol's on a fine k-mesh plus the hybrid's change from it on a coarse one.", "definitions": "A formula unit is that of the undoped host, TiO₂, with its share of any added or missing atoms. Energies have no zero-point or thermal part, and no surfaces. A cell's framework is the bonds of the cations on Ti's sites, up to 1.3 times each one's mean length. The cell counts as its phase while it keeps most of the ideal framework's bonds, gains few others, and keeps roughly its shape, so it may be tilted, distorted, or rebuilt around a dopant. Coordinations are Hoppe's effective ones.", "known_errors": ["Against measurements, where the first method is judged by marks that were set beforehand.", "The enthalpy from undoped rutile to anatase, brookite and α-PbO₂-type TiO₂, in r²SCAN+rVV10, PBEsol, the LDA and HSE06: 3 changes are off by 169%, 287%, 240% and 305% of their mean size (mark 50%); the sign is right in 0, 0, 0 and 0 of 3 (mark 100%). That misses.", "Every method here puts undoped anatase, brookite and α-PbO₂-type TiO₂ below rutile, though all three are measured to lie above it.", "In four cases, finer k-meshes moved these energies by up to 1.5 meV per formula unit (6% of that difference), and HSE06's by up to 4 meV (1% of that one).", "A doped cell is one arrangement, and not an average over them. So the arrangement, and the cell's shape, can decide the sign of a change, and of a trend with the share.", "The learned potential slightly favours polar forms. Of the first 135 cells that were searched again from another seed, two ended lower, by 1 and 4 meV per formula unit. "], "the anatase phase's energy over the rutile one's, in meV per formula unit": {"r²SCAN+rVV10": -25.4, "PBEsol": -79.8, "LDA": -53.6, "HSE06": -115.8, "methods_agree_on_the_sign": "yes"}, "the α-PbO₂-type phase's energy over the rutile one's, in meV per formula unit": {"r²SCAN+rVV10": -119.2, "PBEsol": -103.8, "LDA": -149.5, "HSE06": -66.4, "methods_agree_on_the_sign": "yes"}, "changes": {"from": "rutile TiO₂, stress-free", "the anatase phase's energy over the rutile one's, in meV per formula unit": {"r²SCAN+rVV10": -21.1, "PBEsol": -17.0, "LDA": -19.0, "HSE06": -24.5, "methods_agree_on_the_sign": "yes"}, "the α-PbO₂-type phase's energy over the rutile one's, in meV per formula unit": {"r²SCAN+rVV10": -92.6, "PBEsol": -81.4, "LDA": -121.0, "HSE06": -60.2, "methods_agree_on_the_sign": "yes"}}, "each_phase_in_r²SCAN+rVV10": {"rutile": {"space_group": "P1", "a_b_c_A": [4.697, 4.7, 3.045], "volume_per_formula_unit_A3": 33.6, "mean_bond_A_and_coordination": {"Ti": [1.939, 5.4], "Gd": [2.219, 5.9], "Ta": [1.982, 5.8]}, "framework's_bonds": {"ideal": 48, "lost": 0, "new": 0}, "largest_shift_from_an_ideal_site_A": 0.35, "HSE06_gap_eV": 3.65}, "anatase": {"space_group": "P1", "a_b_c_A": [3.841, 3.78, 10.18], "volume_per_formula_unit_A3": 36.95, "mean_bond_A_and_coordination": {"Ti": [1.938, 5.7], "Gd": [2.242, 5.8], "Ta": [1.972, 5.9]}, "framework's_bonds": {"ideal": 48, "lost": 1, "new": 0}, "largest_shift_from_an_ideal_site_A": 0.61, "HSE06_gap_eV": 3.67}, "α-PbO₂-type": {"space_group": "P1", "a_b_c_A": [4.645, 5.43, 4.986], "volume_per_formula_unit_A3": 31.37, "mean_bond_A_and_coordination": {"Ti": [1.94, 5.5], "Ta": [2.083, 6.9], "Gd": [2.312, 7.2]}, "framework's_bonds": {"ideal": 48, "lost": 0, "new": 4}, "largest_shift_from_an_ideal_site_A": 0.72, "HSE06_gap_eV": 4.33}}, "notes_on_the_results": {"doubts": ["The α-PbO₂-type cell is partly rebuilt, since its framework has 4 bonds that the ideal phase lacks."]}, "run_times": ["a search with the learned potential PET-MAD, 3 runs (24 atoms): 65 to 150 s each on 16 vCPUs (AMD EPYC).", "PBEsol relaxation in VASP, 15 runs (24 atoms): 105 to 1,211 s each on 16 vCPUs (AMD EPYC, Intel Xeon).", "PBEsol forces on displaced atoms in VASP, 14 runs (24 atoms): 643 to 1,414 s each on 16 vCPUs (AMD EPYC, Intel Xeon).", "r²SCAN+rVV10 relaxation in VASP, 6 runs (24 atoms): 672 to 1,477 s each on 16 vCPUs (AMD EPYC, Intel Xeon).", "PBEsol permittivity and Born charges by perturbation theory in VASP, 3 runs (24 atoms): 452 to 955 s each on 16 vCPUs (AMD EPYC, Intel Xeon).", "r²SCAN+rVV10 forces on displaced atoms in VASP, 19 runs (24 atoms): 436 to 1,412 s each on 16 vCPUs (AMD EPYC, Intel Xeon).", "r²SCAN+rVV10 relaxation under constant forces in VASP, 6 runs (24 atoms): 1,146 to 1,872 s each on 16 vCPUs (AMD EPYC, Intel Xeon).", "r²SCAN+rVV10 levels on a fine mesh in VASP (24 atoms): 533 s on 16 vCPUs (Intel Xeon).", "PBEsol relaxation under constant forces in VASP, 3 runs (24 atoms): 254 to 1,260 s each on 16 vCPUs (AMD EPYC).", "PBEsol levels on a fine mesh in VASP, 4 runs (24 atoms): 205 to 429 s each on 16 vCPUs (AMD EPYC, Intel Xeon).", "LDA relaxation in VASP, 4 runs (24 atoms): 151 to 717 s each on 16 vCPUs (AMD EPYC).", "LDA forces on displaced atoms in VASP, 11 runs (24 atoms): 143 to 993 s each on 16 vCPUs (AMD EPYC, Intel Xeon).", "LDA permittivity and Born charges by perturbation theory in VASP (24 atoms): 939 s on 16 vCPUs (Intel Xeon).", "LDA relaxation under constant forces in VASP, 2 runs (24 atoms): 577 to 1,038 s each on 16 vCPUs (AMD EPYC).", "LDA levels on a fine mesh in VASP (24 atoms): 244 s on 16 vCPUs (Intel Xeon).", "HSE06 single point in VASP, 3 runs (24 atoms): 1,149 to 1,326 s each on 32 vCPUs (AMD EPYC).", "dielectric-dependent hybrid single point in VASP (24 atoms): 789 s on 32 vCPUs (AMD EPYC).", "a search with the learned potential PET-MAD (24 atoms): 113 s on 32 vCPUs (AMD EPYC)."]}